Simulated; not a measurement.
{"formula": "Rb2Ag4S3", "space_group": "C2/m", "property": "point defect", "of": {"defect": "Cd on Ag's site", "site": ["Ag", "4i", 0.4882, 0, 0.6258]}, "method": {"name": "HSE06 supercell at one k-point, with the atoms held where r²SCAN left them after a search in PBEsol, and corrected for its size", "program": "VASP 6.6.1, with our DFT code for the band gap and the permittivities, and pydefect 0.10.1 for the correction"}, "notes": ["Only the nearest neighbours are listed, so longer bonds may be left out.", "A shallow level's depth isn't the hybrid's own, since the model takes its mass and permittivity from the study in r²SCAN.", "The remaining notes are on the crystal's structure and ground state.", "r²SCAN puts Cu's and Ag's filled d levels too high, so such a compound's gap is typically 0.6 to 1.1 eV too narrow, and can close."], "caution": "Some of these results are doubtful; see the notes after them.", "values": {"host_band_gap_eV": 0.94, "stable_charges": [1, 0], "transition_levels": [{"charges": "+1/0", "above_valence_band_eV": 0.92, "below_conduction_band_eV": 0.02, "kind": "shallow donor"}]}, "structure": {"cell": {"a": 18.093, "b": 4.3, "c": 11.851, "beta": 108.39}, "sites": [["Rb", "4i", 0.1688, 0, 0.3407], ["Rb", "4i", 0.3113, 0, 0.1581], ["Ag", "4i", 0.0841, 0, 0.5833], ["Ag", "4i", 0.0873, 0, 0.0079], ["Ag", "4i", 0.4813, 0, 0.8688], ["Ag", "4i", 0.4882, 0, 0.6258], ["S", "4i", 0.0324, 0, 0.7742], ["S", "4i", 0.347, 0, 0.8929], ["S", "4i", 0.3614, 0, 0.4596]], "relaxed_in": "r²SCAN", "starting_structure": "a calculated one from the Materials Project"}, "ground_state": {"method": "r²SCAN", "program": "our DFT code", "energy_above_hull_meV_per_atom": 1, "magnetic_order": "none"}, "notes_on_the_results": {"notes": ["Charges from +1 to −1 were calculated, in a supercell of 54 atoms whose images lie 11.1 Å apart. There, at one mean-value k-point, away from Γ, VASP relaxed twelve defect structures with PBEsol, and then, with r²SCAN, the best at each charge that the defect held. A relaxation stops, often at its first step in the second functional, once it is predicted to gain under 4 meV more in the first or 8 meV in the second, and that gain is counted. One that runs out of steps may have up to 50 meV left. The size correction (after Kumagai and Oba) uses a static permittivity of 8 to 22 by axis, from our DFT code's perturbation theory with r²SCAN. That functional gives this crystal a direct gap of only 0.44 eV, so the permittivity is a rough one, from a coarse k-mesh that avoids the points of high symmetry. Of three sites it is on the one that is lowest at a charge of +1, by 0.03 and 0.04 eV in PBEsol. Its other charges were started only there, and on another site its levels may differ. Of the four sites that Ag has, only three were calculated.", "VASP then ran HSE06 on two of the defect's structures and on the perfect cell, with the atoms held. Those are the states that were stable in r²SCAN or might become so, and the hybrid hasn't tested any other charge. The valence-band top is the perfect cell's highest level, moved by r²SCAN's step from its k-point to the true top, and the gap of 0.9 eV is HSE06's by our DFT code.", "As the Fermi level rises through the gap, the defect's charge goes from +1 to 0. (+1/0) is shallow: no deeper state of its electron was found, and a hydrogen-like model with a calculated band mass of 0.31 free-electron masses binds it by roughly 0.022 eV. No negative state was found to be stable in the gap.", "Counting from the valence-band top, the study from r²SCAN's energies, in the same gap, has (+1/0) shallow, about 0.022 eV from the conduction-band bottom by a hydrogen-like model.", "At a charge of +1, it has 4 S at 2.49 to 2.74 Å and 3 Ag at 2.96 Å, where Ag had 3 S at 2.51 to 2.73 Å and 3 Ag at 2.91 Å.", "In HSE06 some of the charge is in a band at a charge of 0, so that state is left out.", "At a charge of −1 the extra electrons spread widely from each of the search's usual starting structures that settled in PBEsol, whose conduction band lies too low. So four distorted starting structures were relaxed again at a k-point where that band lies 0.33 eV higher. None gave a settled structure with those electrons localised in the gap. A DX centre isn't ruled out.", "These further numbers aren't settled. A state at a charge of 0 isn't counted, since some of the charge is in a band. If it is counted, then by HSE06's own states, at +1 and 0, (+1/0) lies 0.21 eV inside the conduction band. The energy of so spread an electron depends on the cell. At its one k-point, the perfect crystal's lowest empty level lies 0.43 eV above the conduction-band bottom, and the electron gains up to 0.10 eV by exchange with itself."], "on_the_method": {"known_error": "Twenty donors' levels were 0.13 eV from measured ones on average, but the eight deeper than 0.1 eV were 0.3 off and the worst 1.2."}}, "run_times": {"this_property": ["Our DFT code, r²SCAN single point (18 atoms, 24 k-points): 15 s on 4 vCPUs (AMD EPYC).", "Our DFT code, HSE06 single point, 2 runs (18 atoms, 60 k-points): 3.3 to 4.1 min each on 32 vCPUs (AMD EPYC).", "Our DFT code, r²SCAN single point with band energies (18 atoms, 60 k-points, bands at 4 k-points): 25 s on 4 vCPUs (AMD EPYC).", "Our DFT code, r²SCAN DFPT permittivity and Born charges with their ground state (18 atoms, 25 k-points): 4.7 min on 16 vCPUs (AMD EPYC).", "Our DFT code, r²SCAN DFPT Γ-point phonons with their ground state (18 atoms, 25 k-points): 23 min on 16 vCPUs (AMD EPYC).", "pydefect, finite-size charge corrections, 12 runs: 2 to 3 s each on 4 vCPUs (AMD EPYC), summing to 30 s.", "Its runs, timed or not, include those on the perfect crystal, and the semilocal search for the defect's structures."]}}